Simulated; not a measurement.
{"formula": "C8H14O10S2", "space_group": "P2_1", "property": "electric field gradients and quadrupole couplings", "method": {"name": "r²SCAN+rVV10", "program": "dft", "known_error": "In our tests on 74 crystals, 83 quadrupole couplings of various elements lay typically 10% from the measured ones, and within 25% four times in five, though small ones can be far off."}, "notes": ["The gradients are for atoms at rest. Vzz is the tensor's principal value of largest size. A coupling is the size of eQVzz/h, for the isotope's tabulated quadrupole moment Q (Stone, IAEA, INDC(NDS)-0833, 2021). A site's number counts its element's sites in the structure's order.", "Our tests had no ²H. Where water or a CH₃, NH₃ or NH₄ group turns, a measured coupling is an average, and can be far smaller.", "The remaining notes are on the crystal's structure and ground state.", "In a crystal of molecules, the gap in r²SCAN+rVV10 was typically 35 to 45% narrower than by G₀W₀ in our tests."], "caution": "Some of these results are doubtful; see the notes after them.", "values": {"sites": {"C1": {"Vzz_1e21_V_per_m2": 5.0, "asymmetry": 0.23}, "C2": {"Vzz_1e21_V_per_m2": 3.3, "asymmetry": 0.52}, "C3": {"Vzz_1e21_V_per_m2": 4.37, "asymmetry": 0.29}, "C4": {"Vzz_1e21_V_per_m2": 2.79, "asymmetry": 0.57}, "C5": {"Vzz_1e21_V_per_m2": 2.7, "asymmetry": 0.1}, "C6": {"Vzz_1e21_V_per_m2": -3.67, "asymmetry": 0.93}, "C7": {"Vzz_1e21_V_per_m2": 5.47, "asymmetry": 0.14}, "C8": {"Vzz_1e21_V_per_m2": 2.74, "asymmetry": 0.02}, "H1": {"Vzz_1e21_V_per_m2": 2.54, "asymmetry": 0.06, "isotope": "2H", "quadrupole_coupling_size_MHz": 0.175, "highest_NQR_line_MHz": 0.134}, "H2": {"Vzz_1e21_V_per_m2": 2.62, "asymmetry": 0.04, "isotope": "2H", "quadrupole_coupling_size_MHz": 0.181, "highest_NQR_line_MHz": 0.138}, "H3": {"Vzz_1e21_V_per_m2": 2.56, "asymmetry": 0.09, "isotope": "2H", "quadrupole_coupling_size_MHz": 0.177, "highest_NQR_line_MHz": 0.136}, "H4": {"Vzz_1e21_V_per_m2": 3.63, "asymmetry": 0.16, "isotope": "2H", "quadrupole_coupling_size_MHz": 0.251, "highest_NQR_line_MHz": 0.198}, "H5": {"Vzz_1e21_V_per_m2": 2.79, "asymmetry": 0.04, "isotope": "2H", "quadrupole_coupling_size_MHz": 0.193, "highest_NQR_line_MHz": 0.147}, "H6": {"Vzz_1e21_V_per_m2": 3.63, "asymmetry": 0.14, "isotope": "2H", "quadrupole_coupling_size_MHz": 0.251, "highest_NQR_line_MHz": 0.197}, "H7": {"Vzz_1e21_V_per_m2": 2.77, "asymmetry": 0.04, "isotope": "2H", "quadrupole_coupling_size_MHz": 0.191, "highest_NQR_line_MHz": 0.145}, "H8": {"Vzz_1e21_V_per_m2": 2.64, "asymmetry": 0.06, "isotope": "2H", "quadrupole_coupling_size_MHz": 0.182, "highest_NQR_line_MHz": 0.14}, "H9": {"Vzz_1e21_V_per_m2": 2.7, "asymmetry": 0.05, "isotope": "2H", "quadrupole_coupling_size_MHz": 0.187, "highest_NQR_line_MHz": 0.142}, "H10": {"Vzz_1e21_V_per_m2": 2.77, "asymmetry": 0.04, "isotope": "2H", "quadrupole_coupling_size_MHz": 0.191, "highest_NQR_line_MHz": 0.146}, "H11": {"Vzz_1e21_V_per_m2": 2.67, "asymmetry": 0.07, "isotope": "2H", "quadrupole_coupling_size_MHz": 0.185, "highest_NQR_line_MHz": 0.142}, "H12": {"Vzz_1e21_V_per_m2": 2.62, "asymmetry": 0.08, "isotope": "2H", "quadrupole_coupling_size_MHz": 0.181, "highest_NQR_line_MHz": 0.139}, "H13": {"Vzz_1e21_V_per_m2": 2.73, "asymmetry": 0.05, "isotope": "2H", "quadrupole_coupling_size_MHz": 0.189, "highest_NQR_line_MHz": 0.144}, "H14": {"Vzz_1e21_V_per_m2": 2.65, "asymmetry": 0.05, "isotope": "2H", "quadrupole_coupling_size_MHz": 0.183, "highest_NQR_line_MHz": 0.14}, "O1": {"Vzz_1e21_V_per_m2": 17.9, "asymmetry": 0.79, "Vzz_axis": "at 29° to its shortest bond (to C)", "isotope": "17O", "quadrupole_coupling_size_MHz": 11.1, "highest_NQR_line_MHz": 3.03}, "O2": {"Vzz_1e21_V_per_m2": 11.6, "asymmetry": 0.2, "Vzz_axis": "towards a neighbouring S", "isotope": "17O", "quadrupole_coupling_size_MHz": 7.18, "highest_NQR_line_MHz": 2.14}, "O3": {"Vzz_1e21_V_per_m2": -16.4, "asymmetry": 0.98, "isotope": "17O", "quadrupole_coupling_size_MHz": 10.2, "highest_NQR_line_MHz": 2.7}, "O4": {"Vzz_1e21_V_per_m2": -16.7, "asymmetry": 0.96, "Vzz_axis": "at 90° to the line to its nearest atom, an H", "isotope": "17O", "quadrupole_coupling_size_MHz": 10.3, "highest_NQR_line_MHz": 2.75}, "O5": {"Vzz_1e21_V_per_m2": 11.5, "asymmetry": 0.16, "Vzz_axis": "towards a neighbouring S", "isotope": "17O", "quadrupole_coupling_size_MHz": 7.11, "highest_NQR_line_MHz": 2.12}, "O6": {"Vzz_1e21_V_per_m2": 12.1, "asymmetry": 0.15, "Vzz_axis": "towards a neighbouring S", "isotope": "17O", "quadrupole_coupling_size_MHz": 7.48, "highest_NQR_line_MHz": 2.23}, "O7": {"Vzz_1e21_V_per_m2": 14.2, "asymmetry": 0.53, "Vzz_axis": "at 37° to its shortest bond (to C)", "isotope": "17O", "quadrupole_coupling_size_MHz": 8.79, "highest_NQR_line_MHz": 2.51}, "O8": {"Vzz_1e21_V_per_m2": 16.8, "asymmetry": 0.96, "Vzz_axis": "at 33° to its shortest bond (to C)", "isotope": "17O", "quadrupole_coupling_size_MHz": 10.4, "highest_NQR_line_MHz": 2.77}, "O9": {"Vzz_1e21_V_per_m2": 11.8, "asymmetry": 0.16, "Vzz_axis": "towards a neighbouring S", "isotope": "17O", "quadrupole_coupling_size_MHz": 7.28, "highest_NQR_line_MHz": 2.17}, "O10": {"Vzz_1e21_V_per_m2": -13.7, "asymmetry": 0.04, "Vzz_axis": "at 90° to its shortest bond (to C)", "isotope": "17O", "quadrupole_coupling_size_MHz": 8.46, "highest_NQR_line_MHz": 2.54}, "S1": {"Vzz_1e21_V_per_m2": 9.1, "asymmetry": 0.27, "isotope": "33S", "quadrupole_coupling_size_MHz": 15.3, "highest_NQR_line_MHz": 7.73}, "S2": {"Vzz_1e21_V_per_m2": 7.97, "asymmetry": 0.48, "isotope": "33S", "quadrupole_coupling_size_MHz": 13.4, "highest_NQR_line_MHz": 6.94}}}, "structure": {"cell": {"a": 5.62, "b": 8.794, "c": 12.847, "beta": 101.64}, "sites": [["C", "2a", 0.029, 0, 0.1223], ["C", "2a", 0.0368, 0.35, 0.9342], ["C", "2a", 0.0619, 0.1415, 0.2781], ["C", "2a", 0.1204, 0.5399, 0.7947], ["C", "2a", 0.2277, 0.8131, 0.5114], ["C", "2a", 0.2993, 0.06, 0.2764], ["C", "2a", 0.2943, 0.3555, 0.9982], ["C", "2a", 0.4365, 0.6241, 0.248], ["H", "2a", 0.0202, 0.093, 0.0654], ["H", "2a", 0.0313, 0.2596, 0.8756], ["H", "2a", 0.068, 0.2555, 0.2442], ["H", "2a", 0.1427, 0.8948, 0.9532], ["H", "2a", 0.2467, 0.7102, 0.4667], ["H", "2a", 0.2667, 0.4336, 0.6917], ["H", "2a", 0.2246, 0.9143, 0.4624], ["H", "2a", 0.2875, 0.6002, 0.8294], ["H", "2a", 0.2702, 0.5873, 0.2719], ["H", "2a", 0.3698, 0.8195, 0.5825], ["H", "2a", 0.3416, 0.2474, 0.0389], ["H", "2a", 0.4264, 0.3821, 0.9491], ["H", "2a", 0.4121, 0.728, 0.201], ["H", "2a", 0.4161, 0.1384, 0.683], ["O", "2a", 0.016, 0.1485, 0.3823], ["O", "2a", 0.0765, 0.4282, 0.3781], ["O", "2a", 0.1313, 0.8113, 0.0019], ["O", "2a", 0.1632, 0.4062, 0.7414], ["O", "2a", 0.2445, 0.2785, 0.5391], ["O", "2a", 0.264, 0.0301, 0.8704], ["O", "2a", 0.2805, 0.9898, 0.1823], ["O", "2a", 0.2971, 0.4754, 0.0773], ["O", "2a", 0.4506, 0.8365, 0.7743], ["O", "2a", 0.4778, 0.0521, 0.346], ["S", "2a", 0.0524, 0.3052, 0.4491], ["S", "2a", 0.4718, 0.9805, 0.8287]], "relaxed_in": "r²SCAN+rVV10", "starting_structure": "a measured one from the Crystallography Open Database"}, "ground_state": {"method": "r²SCAN+rVV10", "program": "dft", "energy_above_hull_meV_per_atom": 222, "magnetic_order": "none"}, "notes_on_the_results": {"notes": ["By Löwdin's projections, O1's p orbital along the axis of Vzz holds 1.30 electrons, and the two across it 1.77 each on average; O4's p orbital along the axis of Vzz holds 1.92 electrons, and the two across it 1.50 each on average; O8's p orbital along the axis of Vzz holds 1.31 electrons, and the two across it 1.76 each on average. These counts move charge from anions to cations, so they compare only between sites with like neighbours, and to about 0.03 electron. In our tests such counts followed large changes of a gradient, but not always those of about 10%.", "Where the asymmetry is near 1, Vzz's sign and axis say little."]}, "run_times": {"this_property": ["r²SCAN+rVV10 single point with electric field gradients (68 atoms, 72 k-points): 37 s on 16 vCPUs (Intel Xeon).", "r²SCAN+rVV10 single point (68 atoms, 72 k-points): 76 s on 16 vCPUs (Intel Xeon).", "Together these used 30 vCPU-minutes."]}}